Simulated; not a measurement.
{"material": "amorphous B₀.₆Ga₀.₄O₁.₅ on GaP", "family": "amorphous insulators on silicon, germanium and other cubic channels", "design": {"channel": "GaP", "host": "B", "guest": "Ga", "share": 0.4, "nitrogen": 0}, "what": "one periodic stack of amorphous B₀.₆Ga₀.₄O₁.₅ and GaP(001), with two interfaces", "formula": "Ga72B36O102P40", "method": "A stack is periodic, with two abrupt interfaces on GaP(001), and has no native oxide, interlayer, hydrogen or fixed charge. Both of the channel's faces end in Ga. The insulator has just enough extra anions to take the electrons of the faces' cut bonds. The insulator was melted and quenched between the faces by the learned potential PET-MAD, with every mass set to 25 u, under restraints that keep the channel whole, its back bonds free of anions, the anions apart and the film unpolarised. Then r²SCAN relaxed it for up to about eight steps at one k-point, with the channel's inner planes held, and lined up the two sides by the potentials at their atoms. The insulator's edges are medians over 6 cells of the glass alone, which PET-MAD quenched and r²SCAN relaxed. They are from PBE0 with 1/ε∞ of exact exchange, in one snapshot of PET-MAD's zero-point and 300 K vibrations. The channel's edges are HSE06's at r²SCAN's lattice, with the valence edge raised as spin–orbit coupling raises r²SCAN's. The code is our DFT code, but for the channel's lattice and spin–orbit shift and the glass's ε∞, which are VASP's.", "check_against_measurements": {"summary": "This method failed its check, against internal photoemission from one group on 12 channels and photoemission from seven groups on silicon. Between channels, a change in the insulator's conduction edge over the channel's valence edge was 0.68 eV off (root mean square), where 0.5 was allowed and predicting no change gives 0.70. A change of insulator was 0.69 eV off for electrons, against 0.64, and 0.87 for holes, against 0.92. Without silica, both were about twice as far off as predicting no change. Against internal photoemission, the conduction edges of insulators other than silica lay 0.5 eV too low on silicon, on average, and 0.5 eV too high on germanium. Barriers for holes were 0.7 eV too high on average, and Al₂O₃'s and HfO₂'s on silicon 0.9 to 2.3 eV too high. Nine of the alloy channels weren't compared, SiGe among them. The channel's gap, which the barrier for electrons subtracts, is unchecked, as are the density, the permittivity and the bonds.", "properties": {}}, "caveats": ["The potential feels no long-range field, and it sets where the ions near the interface end up, and so the interface's dipole. Melting eight pairs again in r²SCAN moved their mean barriers by up to 0.7 eV, and the standard errors leave that out.", "A stack has a gap if r²SCAN gives it over 0.3 eV at its one k-point. The others are averaged in, and the mean is unsound if they are the majority.", "By our own rule, a cell is partly crystallised if its cations' strongest Bragg peak is over half a perfect crystal's. Glassy ones have 0.15 to 0.4 of it, and some lie between.", "The hybrid's gaps of these glasses can miss those of real films by about 2 eV either way. Silica's is 9.9 eV against a measured 8.9 (Afanas'ev and Stesmans, 2000)."], "this_stack": {"electron_barrier_ev": 1.331, "hole_barrier_ev": 3.781, "r2scan_gap_at_one_k_point_ev": 2.382}, "mean_of_all_stacks": {"electron_barrier_ev": 1.492, "hole_barrier_ev": 3.618, "percent_with_a_gap": 100.0}, "partly_crystallised": false, "strongest_bragg_peak_of_the_cations": 0.102, "mean_atom_of_the_channel_faces": {"bonds_to_insulator_anions": 2.062, "bonds_to_insulator_cations": 0.125, "bonds_along_the_face": 0.0, "share_with_under_four_bonds": 0.0}, "largest_force_left_ev_angstrom": 0.12, "quench_ps": 14.4, "structure_from_learned_potential": {"lattice_angstrom": [[10.9, 0.0, 0.0], [0.0, 10.9, 0.0], [0.0, 0.0, 33.169]], "sites_fractional": [["Ga", 0.0225, 0.0005, 0.4234], ["Ga", 0.2582, 0.2569, 0.4062], ["Ga", 0.9907, 0.5147, 0.4123], ["Ga", 0.2846, 0.781, 0.4102], ["Ga", 0.4928, 0.9921, 0.411], ["Ga", 0.7879, 0.2758, 0.4155], ["Ga", 0.4995, 0.4952, 0.3944], ["Ga", 0.7148, 0.7271, 0.4141], ["P", 0.123, 0.3875, 0.3723], ["P", 0.3801, 0.1261, 0.3684], ["P", 0.1338, 0.884, 0.3717], ["P", 0.3742, 0.6346, 0.365], ["P", 0.6418, 0.3638, 0.3683], ["P", 0.8883, 0.1219, 0.3773], ["P", 0.6249, 0.873, 0.3706], ["P", 0.869, 0.6363, 0.3712], ["Ga", 0.0013, 0.2504, 0.3311], ["Ga", 0.2518, 0.0022, 0.3285], ["Ga", 0.0046, 0.7586, 0.3309], ["Ga", 0.2487, 0.5031, 0.3281], ["Ga", 0.504, 0.2482, 0.3281], ["Ga", 0.7558, 0.0014, 0.3317], ["Ga", 0.5046, 0.7549, 0.3267], ["Ga", 0.7557, 0.5034, 0.3285], ["P", 0.125, 0.125, 0.2875], ["P", 0.375, 0.375, 0.2875], ["P", 0.125, 0.625, 0.2875], ["P", 0.375, 0.875, 0.2875], ["P", 0.625, 0.125, 0.2875], ["P", 0.875, 0.375, 0.2875], ["P", 0.625, 0.625, 0.2875], ["P", 0.875, 0.875, 0.2875], ["Ga", 0.0, 0.0, 0.2465], ["Ga", 0.25, 0.25, 0.2465], ["Ga", 0.0, 0.5, 0.2465], ["Ga", 0.25, 0.75, 0.2465], ["Ga", 0.5, 0.0, 0.2465], ["Ga", 0.75, 0.25, 0.2465], ["Ga", 0.5, 0.5, 0.2465], ["Ga", 0.75, 0.75, 0.2465], ["P", 0.125, 0.375, 0.2054], ["P", 0.375, 0.125, 0.2054], ["P", 0.125, 0.875, 0.2054], ["P", 0.375, 0.625, 0.2054], ["P", 0.625, 0.375, 0.2054], ["P", 0.875, 0.125, 0.2054], ["P", 0.625, 0.875, 0.2054], ["P", 0.875, 0.625, 0.2054], ["Ga", 0.0, 0.25, 0.1643], ["Ga", 0.25, 0.0, 0.1643], ["Ga", 0.0, 0.75, 0.1643], ["Ga", 0.25, 0.5, 0.1643], ["Ga", 0.5, 0.25, 0.1643], ["Ga", 0.75, 0.0, 0.1643], ["Ga", 0.5, 0.75, 0.1643], ["Ga", 0.75, 0.5, 0.1643], ["P", 0.125, 0.125, 0.1232], ["P", 0.375, 0.375, 0.1232], ["P", 0.125, 0.625, 0.1232], ["P", 0.375, 0.875, 0.1232], ["P", 0.625, 0.125, 0.1232], ["P", 0.875, 0.375, 0.1232], ["P", 0.625, 0.625, 0.1232], ["P", 0.875, 0.875, 0.1232], ["Ga", 0.0047, 0.9943, 0.0814], ["Ga", 0.2544, 0.246, 0.0826], ["Ga", 0.0064, 0.4942, 0.0828], ["Ga", 0.2512, 0.7507, 0.0829], ["Ga", 0.5092, 0.9923, 0.0824], ["Ga", 0.7529, 0.2432, 0.08], ["Ga", 0.5068, 0.4945, 0.0816], ["Ga", 0.7569, 0.7387, 0.0812], ["P", 0.1303, 0.3691, 0.0416], ["P", 0.3808, 0.1165, 0.0435], ["P", 0.1356, 0.8742, 0.0395], ["P", 0.3754, 0.6229, 0.0438], ["P", 0.6394, 0.3815, 0.038], ["P", 0.8685, 0.0995, 0.0409], ["P", 0.6385, 0.8663, 0.0395], ["P", 0.8851, 0.6111, 0.0395], ["Ga", 0.9948, 0.2338, 0.0076], ["Ga", 0.2713, 0.9921, 0.9978], ["Ga", 0.0079, 0.7446, 0.0015], ["Ga", 0.2392, 0.5142, 0.0029], ["Ga", 0.5198, 0.235, 0.0078], ["Ga", 0.7872, 0.9428, 0.992], ["Ga", 0.4954, 0.7546, 0.005], ["Ga", 0.8122, 0.4594, 0.9937], ["B", 0.697, 0.089, 0.463], ["O", 0.4943, 0.7114, 0.9513], ["B", 0.8792, 0.0749, 0.8487], ["Ga", 0.4897, 0.0601, 0.6806], ["O", 0.3744, 0.8653, 0.9769], ["B", 0.2328, 0.2835, 0.7136], ["Ga", 0.4761, 0.1963, 0.5992], ["O", 0.7011, 0.3964, 0.6724], ["Ga", 0.1786, 0.7873, 0.5664], ["B", 0.8479, 0.29, 0.8581], ["O", 0.3276, 0.4764, 0.9572], ["B", 0.7384, 0.1966, 0.5833], ["B", 0.7934, 0.4482, 0.9097], ["O", 0.5919, 0.0934, 0.4423], ["B", 0.4117, 0.0037, 0.844], ["O", 0.9795, 0.1219, 0.7504], ["O", 0.7282, 0.8379, 0.6224], ["O", 0.6995, 0.7899, 0.8622], ["O", 0.3672, 0.7231, 0.6675], ["O", 0.9071, 0.9017, 0.66], ["B", 0.1517, 0.5066, 0.5932], ["O", 0.3081, 0.7638, 0.915], ["O", 0.5624, 0.7462, 0.5561], ["O", 0.1695, 0.2422, 0.7489], ["Ga", 0.3074, 0.3757, 0.538], ["O", 0.8803, 0.4033, 0.4374], ["B", 0.2808, 0.1265, 0.5416], ["O", 0.3912, 0.8844, 0.4344], ["Ga", 0.0696, 0.8699, 0.6569], ["B", 0.7413, 0.8704, 0.4906], ["O", 0.8891, 0.3724, 0.8883], ["O", 0.7389, 0.7735, 0.4654], ["O", 0.369, 0.9948, 0.8056], ["O", 0.4691, 0.5385, 0.6855], ["Ga", 0.388, 0.6319, 0.5627], ["O", 0.6222, 0.1188, 0.9854], ["O", 0.1016, 0.7146, 0.6773], ["O", 0.3685, 0.0295, 0.7161], ["O", 0.275, 0.0767, 0.946], ["O", 0.1035, 0.1262, 0.9818], ["Ga", 0.2841, 0.8646, 0.7872], ["B", 0.6633, 0.4004, 0.8526], ["Ga", 0.0692, 0.3404, 0.8973], ["B", 0.6266, 0.9059, 0.6317], ["O", 0.7579, 0.6524, 0.5582], ["O", 0.1493, 0.6219, 0.9019], ["Ga", 0.0466, 0.753, 0.486], ["O", 0.8088, 0.2497, 0.7225], ["Ga", 0.6474, 0.5103, 0.7804], ["Ga", 0.8647, 0.5015, 0.4856], ["O", 0.3367, 0.4983, 0.7974], ["B", 0.7265, 0.3565, 0.6321], ["B", 0.0305, 0.404, 0.5332], ["Ga", 0.9976, 0.5945, 0.657], ["O", 0.3965, 0.0966, 0.6351], ["B", 0.0892, 0.164, 0.7651], ["O", 0.1763, 0.2875, 0.6784], ["O", 0.6401, 0.6773, 0.7986], ["O", 0.9601, 0.4674, 0.6868], ["O", 0.011, 0.3102, 0.508], ["Ga", 0.8224, 0.4289, 0.7117], ["O", 0.2399, 0.8633, 0.7317], ["O", 0.2053, 0.4256, 0.623], ["O", 0.367, 0.801, 0.5747], ["O", 0.4875, 0.3313, 0.6348], ["O", 0.1689, 0.3438, 0.8515], ["O", 0.509, 0.4437, 0.4747], ["B", 0.2692, 0.9632, 0.7069], ["B", 0.1591, 0.1341, 0.9455], ["B", 0.1142, 0.5664, 0.9368], ["O", 0.7667, 0.1994, 0.4675], ["Ga", 0.4061, 0.3649, 0.7705], ["Ga", 0.6554, 0.9473, 0.8826], ["O", 0.6815, 0.4411, 0.8914], ["O", 0.9052, 0.8421, 0.9734], ["O", 0.2066, 0.7943, 0.5097], ["O", 0.3003, 0.3768, 0.4839], ["O", 0.5038, 0.939, 0.8598], ["B", 0.4373, 0.6232, 0.6579], ["O", 0.7029, 0.4365, 0.6015], ["O", 0.2285, 0.6829, 0.4514], ["O", 0.1433, 0.4252, 0.5528], ["O", 0.9895, 0.8585, 0.4492], ["B", 0.3745, 0.3747, 0.9416], ["O", 0.7323, 0.8554, 0.5311], ["O", 0.36, 0.2218, 0.5556], ["B", 0.8416, 0.8185, 0.6386], ["O", 0.4245, 0.2777, 0.9632], ["O", 0.8832, 0.3173, 0.9795], ["Ga", 0.2343, 0.0479, 0.6174], ["O", 0.5912, 0.1877, 0.7035], ["O", 0.3429, 0.7144, 0.7962], ["Ga", 0.2498, 0.7049, 0.7047], ["B", 0.0685, 0.987, 0.8161], ["Ga", 0.3995, 0.163, 0.9158], ["O", 0.2219, 0.154, 0.5063], ["O", 0.0175, 0.0848, 0.4832], ["O", 0.1386, 0.8964, 0.6073], ["O", 0.4332, 0.465, 0.5597], ["O", 0.3485, 0.5833, 0.8754], ["O", 0.3529, 0.3153, 0.72], ["B", 0.6657, 0.7335, 0.8308], ["O", 0.7675, 0.0517, 0.8621], ["B", 0.273, 0.6543, 0.8965], ["O", 0.3694, 0.336, 0.9012], ["B", 0.4886, 0.8277, 0.5778], ["B", 0.6081, 0.5175, 0.4667], ["O", 0.6041, 0.5883, 0.4309], ["Ga", 0.5263, 0.3802, 0.6902], ["O", 0.3799, 0.2844, 0.818], ["B", 0.392, 0.7795, 0.9445], ["O", 0.2223, 0.6164, 0.5826], ["B", 0.2769, 0.7047, 0.4896], ["O", 0.3853, 0.3809, 0.4204], ["O", 0.1897, 0.985, 0.675], ["O", 0.3413, 0.0913, 0.8672], ["B", 0.6223, 0.0714, 0.9483], ["B", 0.3055, 0.6092, 0.779], ["O", 0.8336, 0.1757, 0.5578], ["B", 0.1844, 0.3068, 0.6367], ["O", 0.764, 0.0645, 0.7348], ["O", 0.535, 0.9138, 0.6029], ["O", 0.1181, 0.1867, 0.9115], ["O", 0.9893, 0.5982, 0.4633], ["O", 0.1325, 0.8878, 0.8101], ["O", 0.3637, 0.638, 0.5069], ["O", 0.6141, 0.9599, 0.6678], ["O", 0.2705, 0.0247, 0.5624], ["O", 0.9359, 0.4887, 0.5366], ["O", 0.1231, 0.1097, 0.8026], ["O", 0.0798, 0.4478, 0.9382], ["B", 0.6902, 0.7494, 0.5496], ["O", 0.8938, 0.7052, 0.6286], ["O", 0.7633, 0.2399, 0.6232], ["Ga", 0.5406, 0.4641, 0.6032], ["O", 0.5569, 0.1075, 0.9154], ["O", 0.7957, 0.5009, 0.7588], ["O", 0.6964, 0.9692, 0.9409], ["O", 0.9247, 0.1959, 0.8496], ["O", 0.7576, 0.9912, 0.4783], ["O", 0.478, 0.6134, 0.618], ["O", 0.0142, 0.7445, 0.5433], ["O", 0.8124, 0.5176, 0.9415], ["O", 0.1708, 0.207, 0.6129], ["O", 0.7421, 0.3094, 0.8385], ["B", 0.8647, 0.1415, 0.7376], ["B", 0.3975, 0.404, 0.4614], ["Ga", 0.2465, 0.195, 0.8341], ["O", 0.7033, 0.5104, 0.4914], ["Ga", 0.897, 0.1821, 0.5082], ["Ga", 0.9172, 0.6361, 0.5722], ["O", 0.0294, 0.5414, 0.6046], ["O", 0.1631, 0.1436, 0.4373], ["O", 0.2425, 0.595, 0.744], ["O", 0.5535, 0.406, 0.7476], ["B", 0.1351, 0.1324, 0.4781], ["O", 0.6191, 0.1733, 0.5729], ["B", 0.7034, 0.1661, 0.7177], ["O", 0.1244, 0.6263, 0.9749], ["O", 0.5813, 0.4512, 0.8281], ["O", 0.9574, 0.9876, 0.8336], ["Ga", 0.3271, 0.4342, 0.8518]]}, "structure_after_r2scan": {"lattice_angstrom": [[10.9, 0.0, 0.0], [0.0, 10.9, 0.0], [0.0, 0.0, 33.169]], "sites_fractional": [["Ga", 0.0202, 0.0018, 0.4149], ["Ga", 0.2455, 0.2537, 0.4088], ["Ga", 0.9835, 0.5171, 0.4112], ["Ga", 0.2817, 0.7769, 0.4118], ["Ga", 0.4829, 0.9924, 0.4112], ["Ga", 0.7782, 0.2732, 0.4133], ["Ga", 0.4966, 0.4959, 0.3935], ["Ga", 0.7189, 0.729, 0.414], ["P", 0.1188, 0.388, 0.3731], ["P", 0.37, 0.1262, 0.3694], ["P", 0.1345, 0.8783, 0.3704], ["P", 0.3709, 0.6354, 0.3651], ["P", 0.6364, 0.3638, 0.3672], ["P", 0.8814, 0.1233, 0.3746], ["P", 0.6221, 0.8752, 0.372], ["P", 0.8662, 0.6383, 0.3695], ["Ga", 0.9996, 0.2511, 0.3306], ["Ga", 0.2502, 0.0006, 0.3278], ["Ga", 0.0035, 0.757, 0.3296], ["Ga", 0.2473, 0.5011, 0.3282], ["Ga", 0.4989, 0.2458, 0.3283], ["Ga", 0.7523, 0.0003, 0.3311], ["Ga", 0.5043, 0.7549, 0.3273], ["Ga", 0.7535, 0.5021, 0.3279], ["P", 0.125, 0.125, 0.2875], ["P", 0.375, 0.375, 0.2875], ["P", 0.125, 0.625, 0.2875], ["P", 0.375, 0.875, 0.2875], ["P", 0.625, 0.125, 0.2875], ["P", 0.875, 0.375, 0.2875], ["P", 0.625, 0.625, 0.2875], ["P", 0.875, 0.875, 0.2875], ["Ga", 0.0, 0.0, 0.2465], ["Ga", 0.25, 0.25, 0.2465], ["Ga", 0.0, 0.5, 0.2465], ["Ga", 0.25, 0.75, 0.2465], ["Ga", 0.5, 0.0, 0.2465], ["Ga", 0.75, 0.25, 0.2465], ["Ga", 0.5, 0.5, 0.2465], ["Ga", 0.75, 0.75, 0.2465], ["P", 0.125, 0.375, 0.2054], ["P", 0.375, 0.125, 0.2054], ["P", 0.125, 0.875, 0.2054], ["P", 0.375, 0.625, 0.2054], ["P", 0.625, 0.375, 0.2054], ["P", 0.875, 0.125, 0.2054], ["P", 0.625, 0.875, 0.2054], ["P", 0.875, 0.625, 0.2054], ["Ga", 0.0, 0.25, 0.1643], ["Ga", 0.25, 0.0, 0.1643], ["Ga", 0.0, 0.75, 0.1643], ["Ga", 0.25, 0.5, 0.1643], ["Ga", 0.5, 0.25, 0.1643], ["Ga", 0.75, 0.0, 0.1643], ["Ga", 0.5, 0.75, 0.1643], ["Ga", 0.75, 0.5, 0.1643], ["P", 0.125, 0.125, 0.1232], ["P", 0.375, 0.375, 0.1232], ["P", 0.125, 0.625, 0.1232], ["P", 0.375, 0.875, 0.1232], ["P", 0.625, 0.125, 0.1232], ["P", 0.875, 0.375, 0.1232], ["P", 0.625, 0.625, 0.1232], ["P", 0.875, 0.875, 0.1232], ["Ga", 0.9992, 0.9995, 0.0818], ["Ga", 0.2494, 0.2508, 0.0826], ["Ga", 0.0026, 0.4981, 0.0829], ["Ga", 0.2485, 0.7537, 0.083], ["Ga", 0.5042, 0.9974, 0.0813], ["Ga", 0.747, 0.2467, 0.0804], ["Ga", 0.5027, 0.4991, 0.0818], ["Ga", 0.752, 0.7437, 0.081], ["P", 0.1247, 0.3738, 0.0409], ["P", 0.372, 0.1228, 0.0421], ["P", 0.1309, 0.8807, 0.0407], ["P", 0.3721, 0.6269, 0.0429], ["P", 0.6312, 0.3839, 0.038], ["P", 0.86, 0.1038, 0.041], ["P", 0.6334, 0.8722, 0.0385], ["P", 0.8799, 0.6157, 0.0402], ["Ga", 0.9832, 0.2412, 0.0083], ["Ga", 0.255, 0.0032, 0.9968], ["Ga", 0.0021, 0.7532, 0.0036], ["Ga", 0.2315, 0.5225, 0.0027], ["Ga", 0.5046, 0.2456, 0.0055], ["Ga", 0.7824, 0.9503, 0.9907], ["Ga", 0.4869, 0.7631, 0.004], ["Ga", 0.8002, 0.4632, 0.9959], ["B", 0.6795, 0.0938, 0.46], ["O", 0.4767, 0.7215, 0.9503], ["B", 0.8292, 0.1138, 0.8506], ["Ga", 0.442, 0.0992, 0.675], ["O", 0.3626, 0.8782, 0.9771], ["B", 0.1676, 0.3117, 0.7116], ["Ga", 0.428, 0.2515, 0.5965], ["O", 0.6591, 0.4306, 0.6743], ["Ga", 0.1196, 0.8043, 0.5618], ["B", 0.8102, 0.3292, 0.8606], ["O", 0.3087, 0.4824, 0.955], ["B", 0.6967, 0.2349, 0.5837], ["B", 0.7558, 0.4818, 0.9121], ["O", 0.572, 0.1059, 0.4411], ["B", 0.3645, 0.0484, 0.8328], ["O", 0.9241, 0.1527, 0.7501], ["O", 0.6743, 0.8761, 0.6141], ["O", 0.6271, 0.8221, 0.8601], ["O", 0.3126, 0.7542, 0.668], ["O", 0.8579, 0.9391, 0.6498], ["B", 0.0938, 0.5306, 0.5955], ["O", 0.2946, 0.7851, 0.914], ["O", 0.5029, 0.7739, 0.5524], ["O", 0.1116, 0.2742, 0.7487], ["Ga", 0.2735, 0.4363, 0.5308], ["O", 0.8689, 0.404, 0.4321], ["B", 0.2516, 0.1717, 0.5388], ["O", 0.3852, 0.8831, 0.4358], ["Ga", 0.0201, 0.9037, 0.6478], ["B", 0.7172, 0.8743, 0.4866], ["O", 0.8515, 0.4062, 0.8915], ["O", 0.748, 0.7676, 0.4672], ["O", 0.2913, 0.0395, 0.7996], ["O", 0.4299, 0.5799, 0.6886], ["Ga", 0.3282, 0.6544, 0.5719], ["O", 0.6068, 0.1365, 0.9813], ["O", 0.0454, 0.7513, 0.672], ["O", 0.3241, 0.0516, 0.7098], ["O", 0.2537, 0.0881, 0.9432], ["O", 0.0886, 0.1291, 0.9822], ["Ga", 0.2155, 0.9006, 0.7826], ["B", 0.6248, 0.44, 0.8538], ["Ga", 0.0332, 0.362, 0.9019], ["B", 0.5723, 0.943, 0.6242], ["O", 0.6939, 0.6746, 0.5555], ["O", 0.1353, 0.6407, 0.9032], ["Ga", 0.9832, 0.7653, 0.484], ["O", 0.7527, 0.2861, 0.7269], ["Ga", 0.5803, 0.5372, 0.7811], ["Ga", 0.8454, 0.4895, 0.4818], ["O", 0.2844, 0.5346, 0.796], ["B", 0.6906, 0.394, 0.6341], ["B", 0.9872, 0.4369, 0.5347], ["Ga", 0.9372, 0.6297, 0.655], ["O", 0.3485, 0.1484, 0.6319], ["B", 0.0317, 0.1971, 0.7657], ["O", 0.1073, 0.3003, 0.6771], ["O", 0.5602, 0.704, 0.7984], ["O", 0.909, 0.5162, 0.6915], ["O", 0.9629, 0.3481, 0.5063], ["Ga", 0.7721, 0.4681, 0.7151], ["O", 0.1818, 0.8983, 0.7268], ["O", 0.1422, 0.4489, 0.6256], ["O", 0.3072, 0.8249, 0.5704], ["O", 0.4528, 0.3786, 0.6346], ["O", 0.1307, 0.3714, 0.8554], ["O", 0.4716, 0.4883, 0.4738], ["B", 0.2222, 0.9907, 0.7003], ["B", 0.1383, 0.1461, 0.9453], ["B", 0.1009, 0.5874, 0.9384], ["O", 0.7517, 0.2013, 0.4663], ["Ga", 0.3367, 0.3994, 0.7662], ["Ga", 0.5981, 0.9864, 0.8733], ["O", 0.6478, 0.4888, 0.891], ["O", 0.903, 0.8498, 0.9743], ["O", 0.1508, 0.7877, 0.5045], ["O", 0.2719, 0.3955, 0.4776], ["O", 0.4748, 0.9992, 0.8365], ["B", 0.3919, 0.6605, 0.6606], ["O", 0.6766, 0.4813, 0.605], ["O", 0.2251, 0.6684, 0.4496], ["O", 0.0983, 0.4559, 0.5538], ["O", 0.9668, 0.8774, 0.4454], ["B", 0.3587, 0.3844, 0.9381], ["O", 0.6726, 0.8745, 0.5247], ["O", 0.3156, 0.2759, 0.5531], ["B", 0.7872, 0.8547, 0.631], ["O", 0.4135, 0.2861, 0.9584], ["O", 0.8787, 0.3283, 0.9778], ["Ga", 0.1924, 0.0811, 0.6117], ["O", 0.5406, 0.2228, 0.7016], ["O", 0.2702, 0.752, 0.7968], ["Ga", 0.1868, 0.737, 0.7023], ["B", 0.0062, 0.0234, 0.8143], ["Ga", 0.3764, 0.1713, 0.9135], ["O", 0.1986, 0.1843, 0.5018], ["O", 0.9928, 0.1041, 0.4932], ["O", 0.0884, 0.93, 0.5982], ["O", 0.4005, 0.4995, 0.5634], ["O", 0.3302, 0.604, 0.8741], ["O", 0.2848, 0.3529, 0.7161], ["B", 0.5885, 0.7636, 0.8295], ["O", 0.7152, 0.0981, 0.863], ["B", 0.2573, 0.6752, 0.8963], ["O", 0.3524, 0.3497, 0.8974], ["B", 0.4291, 0.8566, 0.5727], ["B", 0.5902, 0.5257, 0.465], ["O", 0.6029, 0.5938, 0.4291], ["Ga", 0.4827, 0.4193, 0.6895], ["O", 0.3239, 0.3148, 0.8136], ["B", 0.3775, 0.7943, 0.9445], ["O", 0.1629, 0.6452, 0.5895], ["B", 0.221, 0.6899, 0.4896], ["O", 0.3854, 0.3767, 0.4193], ["O", 0.1479, 0.0099, 0.6669], ["O", 0.3069, 0.1211, 0.8634], ["B", 0.6066, 0.0662, 0.9486], ["B", 0.2449, 0.6445, 0.7783], ["O", 0.792, 0.2068, 0.5587], ["B", 0.1218, 0.3272, 0.6356], ["O", 0.7163, 0.0942, 0.7273], ["O", 0.4728, 0.944, 0.598], ["O", 0.0919, 0.2086, 0.9136], ["O", 0.9642, 0.6024, 0.4621], ["O", 0.0614, 0.9239, 0.8025], ["O", 0.2735, 0.6139, 0.5174], ["O", 0.5662, 0.002, 0.6596], ["O", 0.2496, 0.068, 0.5597], ["O", 0.8903, 0.5179, 0.5365], ["O", 0.0623, 0.1476, 0.8038], ["O", 0.0501, 0.4753, 0.9403], ["B", 0.6297, 0.7733, 0.5455], ["O", 0.8322, 0.7353, 0.6248], ["O", 0.7236, 0.2781, 0.6239], ["Ga", 0.515, 0.511, 0.6034], ["O", 0.5187, 0.0733, 0.9166], ["O", 0.7306, 0.5391, 0.7608], ["O", 0.6929, 0.979, 0.9425], ["O", 0.8828, 0.2307, 0.8533], ["O", 0.7356, 0.9867, 0.4693], ["O", 0.4354, 0.6523, 0.6207], ["O", 0.9535, 0.7682, 0.5411], ["O", 0.7713, 0.5358, 0.9469], ["O", 0.1132, 0.2322, 0.6098], ["O", 0.7077, 0.3528, 0.8394], ["B", 0.8112, 0.1735, 0.7361], ["B", 0.3756, 0.4224, 0.4581], ["Ga", 0.197, 0.2241, 0.8347], ["O", 0.682, 0.4888, 0.4881], ["Ga", 0.8691, 0.2019, 0.5111], ["Ga", 0.8542, 0.6566, 0.57], ["O", 0.9683, 0.5636, 0.6048], ["O", 0.1279, 0.136, 0.4375], ["O", 0.1855, 0.629, 0.7424], ["O", 0.4921, 0.4324, 0.7474], ["B", 0.1038, 0.1416, 0.4795], ["O", 0.5764, 0.2198, 0.5736], ["B", 0.6521, 0.2001, 0.7157], ["O", 0.1231, 0.6435, 0.9764], ["O", 0.531, 0.4751, 0.8305], ["O", 0.9, 0.0223, 0.8349], ["Ga", 0.2967, 0.4565, 0.8511]]}, "definitions": "The barrier for holes is the channel's valence edge less the insulator's, and that for electrons is the insulator's conduction edge less the channel's. By our own rule, the glass's valence edge passes over one filled level for every 20 anions, which in oxides usually puts it 0.2 to 0.7 eV under the highest, and with nitrogen can put it further. Its conduction edge passes over up to as many empty levels that are spread over fewer than ten atoms.", "run_times": ["r²SCAN and HSE06 on the channel's crystal in our DFT code (8 atoms): 15 s on 16 vCPUs (AMD EPYC).", "melt, quench and vibrations of the glass with PET-MAD, 6 runs (125 atoms): 2,158 to 3,386 s each on 4 vCPUs (AMD EPYC).", "r²SCAN relaxation of the glass in our DFT code, 6 runs (125 atoms): 205 to 811 s each on 16 vCPUs (AMD EPYC, Intel Xeon).", "levels of the glass in our DFT code, once with HSE06 and twice with dielectric-dependent PBE0, 6 runs (125 atoms): 286 to 542 s each on 16 vCPUs (AMD EPYC).", "melt and quench of the insulator on the channel with PET-MAD, 10 runs (250 atoms): 810 to 1,609 s each on 16 vCPUs (AMD EPYC, Intel Xeon).", "r²SCAN relaxation of the stack in our DFT code, 10 runs (250 atoms): 189 to 366 s each on 16 vCPUs (AMD EPYC, Intel Xeon)."]}